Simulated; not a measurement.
{"series": "Ions by the loss of O from VO2X, in the gas", "what_changes": "the ligand X", "about": "These values are gathered from the members' own records, and the series may have further members that aren't given here. A pair of members is compared in the methods that have both. The methods disagree on it if two put it in opposite orders, each by more than any stated margin, and it's otherwise too close to tell if one is within that margin. Signs are counted likewise. A percentage is null where the mean size is within the margin. Agreement between methods doesn't show that they're right.", "quantities": [{"quantity": "the threshold at 0 K of dissociative attachment, with the electron on what is lost, in eV", "methods_and_checks": ["A threshold is the least energy that an electron has to bring for the parts at rest, with no barrier or resonance calculated, and a negative one means that the step gives out energy. Single points in PySCF, in a triple-zeta basis with diffuse functions (quadruple zeta for CCSD(T)), on ωB97X-D3(BJ) structures, with a shared spin–orbit shift and, unless the value is vertical, zero-point energy. A member may never have been made. Each ion has the lowest form that any start reached. Other isomers weren't searched for, and may lie lower. Thresholds of attachment aren't checked against measurements."], "members": [{"member": "e⁻ + VO2F → VOF + O⁻ (X = F)", "note": "ωB97M-V is 0.91 eV from CCSD(T) for this value, so the main value is unsure. CCSD(T) is unsure, since its triples move it by 1.24 eV for this value.", "ωB97M-V": 3.63, "PBE0-D3(BJ)": 3.82, "r²SCAN-D4": 4.64, "B2GP-PLYP-D3(BJ)": 4.82, "CCSD(T)": 4.53}, {"member": "e⁻ + VO2Cl → VOCl + O⁻ (X = Cl)", "note": "ωB97M-V is 0.95 eV from CCSD(T) for this value, so the main value is unsure. CCSD(T) is unsure, since its triples move it by 1.28 eV for this value.", "ωB97M-V": 3.47, "PBE0-D3(BJ)": 3.68, "r²SCAN-D4": 4.52, "B2GP-PLYP-D3(BJ)": 4.76, "CCSD(T)": 4.42}, {"member": "e⁻ + VO2Br → VOBr + O⁻ (X = Br)", "note": "ωB97M-V is 0.96 eV from CCSD(T) for this value, so the main value is unsure. CCSD(T) is unsure, since its triples move it by 1.29 eV for this value.", "ωB97M-V": 3.44, "PBE0-D3(BJ)": 3.65, "r²SCAN-D4": 4.5, "B2GP-PLYP-D3(BJ)": 4.77, "CCSD(T)": 4.39}, {"member": "e⁻ + VO2(OH) → VO(OH) + O⁻ (X = OH, hydroxo)", "note": "ωB97M-V is 0.89 eV from CCSD(T) for this value, so the main value is unsure. CCSD(T) is unsure, since its triples move it by 1.24 eV for this value.", "ωB97M-V": 3.78, "PBE0-D3(BJ)": 3.98, "r²SCAN-D4": 4.8, "B2GP-PLYP-D3(BJ)": 4.95, "CCSD(T)": 4.67}], "agreement": {"margin": 0.05, "all methods": {"on_each_member's_sign": {"agree": 4, "disagree": 0}, "on_each_pair's_order": {"agree": 4, "disagree": 0, "too_close_to_tell": 2}}, "PBE0-D3(BJ) against ωB97M-V": {"on_each_member's_sign": {"agree": 4, "disagree": 0}, "on_each_pair's_order": {"agree": 5, "disagree": 0, "too_close_to_tell": 1}, "mean_difference": 0.203, "mean_absolute_difference_as_percent_of_the_mean_size": 5.7, "mean_absolute_difference_in_changes_between_members_as_percent_of_their_mean_size": 5.9}, "r²SCAN-D4 against ωB97M-V": {"on_each_member's_sign": {"agree": 4, "disagree": 0}, "on_each_pair's_order": {"agree": 5, "disagree": 0, "too_close_to_tell": 1}, "mean_difference": 1.03, "mean_absolute_difference_as_percent_of_the_mean_size": 28.9, "mean_absolute_difference_in_changes_between_members_as_percent_of_their_mean_size": 15.3}, "B2GP-PLYP-D3(BJ) against ωB97M-V": {"on_each_member's_sign": {"agree": 4, "disagree": 0}, "on_each_pair's_order": {"agree": 4, "disagree": 0, "too_close_to_tell": 2}, "mean_difference": 1.25, "mean_absolute_difference_as_percent_of_the_mean_size": 34.8, "mean_absolute_difference_in_changes_between_members_as_percent_of_their_mean_size": 49.2}, "CCSD(T) against ωB97M-V": {"on_each_member's_sign": {"agree": 4, "disagree": 0}, "on_each_pair's_order": {"agree": 5, "disagree": 0, "too_close_to_tell": 1}, "mean_difference": 0.922, "mean_absolute_difference_as_percent_of_the_mean_size": 25.8, "mean_absolute_difference_in_changes_between_members_as_percent_of_their_mean_size": 19.5}}}, {"quantity": "the threshold at 0 K of dissociative ionisation, in eV", "methods_and_checks": ["A threshold is the least energy that an electron has to bring for the parts at rest, with no barrier or resonance calculated, and a negative one means that the step gives out energy. Single points in PySCF, in a triple-zeta basis with diffuse functions (quadruple zeta for CCSD(T)), on ωB97X-D3(BJ) structures, with a shared spin–orbit shift and, unless the value is vertical, zero-point energy. A member may never have been made. Each ion has the lowest form that any start reached. Other isomers weren't searched for, and may lie lower. The check that follows covers only the members that are marked as within it. On 16 measured thresholds of dissociative ionisation (of halomethanes, three hydrides and three carbonyls), ωB97M-V is off by a mean of 0.25 eV (2.1%), which passes the limit of 3% that was set beforehand, as do its trends."], "members": [{"member": "e⁻ + VO2F → VOF⁺ + O + 2 e⁻ (X = F)", "note": "ωB97M-V is 0.59 eV from CCSD(T) for this value, so the main value is unsure. CCSD(T) is unsure, since its triples move it by 1.03 eV for this value.", "ωB97M-V": 13.97, "PBE0-D3(BJ)": 14.03, "r²SCAN-D4": 14.62, "B2GP-PLYP-D3(BJ)": 14.77, "CCSD(T)": 14.56}, {"member": "e⁻ + VO2Cl → VOCl⁺ + O + 2 e⁻ (X = Cl)", "note": "ωB97M-V is 0.62 eV from CCSD(T) for this value, so the main value is unsure. CCSD(T) is unsure, since its triples move it by 1.04 eV for this value. Its own record has more doubts.", "ωB97M-V": 13.85, "PBE0-D3(BJ)": 13.88, "r²SCAN-D4": 14.43, "B2GP-PLYP-D3(BJ)": 14.69, "CCSD(T)": 14.47}, {"member": "e⁻ + VO2Br → VOBr⁺ + O + 2 e⁻ (X = Br)", "note": "ωB97M-V is 0.64 eV from CCSD(T) for this value, so the main value is unsure. CCSD(T) is unsure, since its triples move it by 1.03 eV for this value.", "ωB97M-V": 13.75, "PBE0-D3(BJ)": 13.74, "r²SCAN-D4": 14.3, "B2GP-PLYP-D3(BJ)": 14.55, "CCSD(T)": 14.39}, {"member": "e⁻ + VO2(OH) → VO(OH)⁺ + O + 2 e⁻ (X = OH, hydroxo)", "note": "ωB97M-V is 0.57 eV from CCSD(T) for this value, so the main value is unsure. CCSD(T) is unsure, since its triples move it by 0.98 eV for this value. Its own record has more doubts.", "ωB97M-V": 13.42, "PBE0-D3(BJ)": 13.47, "r²SCAN-D4": 14.03, "B2GP-PLYP-D3(BJ)": 14.13, "CCSD(T)": 13.99}], "agreement": {"margin": 0.05, "all methods": {"on_each_member's_sign": {"agree": 4, "disagree": 0}, "on_each_pair's_order": {"agree": 6, "disagree": 0}}, "PBE0-D3(BJ) against ωB97M-V": {"on_each_member's_sign": {"agree": 4, "disagree": 0}, "on_each_pair's_order": {"agree": 6, "disagree": 0}, "mean_difference": 0.0325, "mean_absolute_difference_as_percent_of_the_mean_size": 0.3, "mean_absolute_difference_in_changes_between_members_as_percent_of_their_mean_size": 13.1}, "r²SCAN-D4 against ωB97M-V": {"on_each_member's_sign": {"agree": 4, "disagree": 0}, "on_each_pair's_order": {"agree": 6, "disagree": 0}, "mean_difference": 0.597, "mean_absolute_difference_as_percent_of_the_mean_size": 4.3, "mean_absolute_difference_in_changes_between_members_as_percent_of_their_mean_size": 18.9}, "B2GP-PLYP-D3(BJ) against ωB97M-V": {"on_each_member's_sign": {"agree": 4, "disagree": 0}, "on_each_pair's_order": {"agree": 6, "disagree": 0}, "mean_difference": 0.788, "mean_absolute_difference_as_percent_of_the_mean_size": 5.7, "mean_absolute_difference_in_changes_between_members_as_percent_of_their_mean_size": 22.3}, "CCSD(T) against ωB97M-V": {"on_each_member's_sign": {"agree": 4, "disagree": 0}, "on_each_pair's_order": {"agree": 6, "disagree": 0}, "mean_difference": 0.605, "mean_absolute_difference_as_percent_of_the_mean_size": 4.4, "mean_absolute_difference_in_changes_between_members_as_percent_of_their_mean_size": 13.7}}}, {"quantity": "the threshold at 0 K of dissociative attachment, with the electron on what remains, in eV", "methods_and_checks": ["A threshold is the least energy that an electron has to bring for the parts at rest, with no barrier or resonance calculated, and a negative one means that the step gives out energy. Single points in PySCF, in a triple-zeta basis with diffuse functions (quadruple zeta for CCSD(T)), on ωB97X-D3(BJ) structures, with a shared spin–orbit shift and, unless the value is vertical, zero-point energy. A member may never have been made. Each ion has the lowest form that any start reached. Other isomers weren't searched for, and may lie lower. Thresholds of attachment aren't checked against measurements."], "members": [{"member": "e⁻ + VO2F → VOF⁻ + O (X = F)", "note": "ωB97M-V is 0.74 eV from CCSD(T) for this value, so the main value is unsure. CCSD(T) is unsure, since its triples move it by 1.46 eV for this value.", "ωB97M-V": 3.58, "PBE0-D3(BJ)": 3.53, "r²SCAN-D4": 4.35, "B2GP-PLYP-D3(BJ)": 4.7, "CCSD(T)": 4.32}, {"member": "e⁻ + VO2Cl → VOCl⁻ + O (X = Cl)", "note": "ωB97M-V is 0.82 eV from CCSD(T) for this value, so the main value is unsure. CCSD(T) is unsure, since its triples move it by 1.51 eV for this value.", "ωB97M-V": 3.24, "PBE0-D3(BJ)": 3.22, "r²SCAN-D4": 4.04, "B2GP-PLYP-D3(BJ)": 4.49, "CCSD(T)": 4.06}, {"member": "e⁻ + VO2Br → VOBr⁻ + O (X = Br)", "note": "ωB97M-V is 0.83 eV from CCSD(T) for this value, so the main value is unsure. CCSD(T) is unsure, since its triples move it by 1.53 eV for this value.", "ωB97M-V": 3.16, "PBE0-D3(BJ)": 3.15, "r²SCAN-D4": 3.98, "B2GP-PLYP-D3(BJ)": 4.46, "CCSD(T)": 3.99}, {"member": "e⁻ + VO2(OH) → VO(OH)⁻ + O (X = OH, hydroxo)", "note": "ωB97M-V is 0.69 eV from CCSD(T) for this value, so the main value is unsure. CCSD(T) is unsure, since its triples move it by 1.43 eV for this value.", "ωB97M-V": 4.04, "PBE0-D3(BJ)": 4.0, "r²SCAN-D4": 4.78, "B2GP-PLYP-D3(BJ)": 5.13, "CCSD(T)": 4.73}], "agreement": {"margin": 0.05, "all methods": {"on_each_member's_sign": {"agree": 4, "disagree": 0}, "on_each_pair's_order": {"agree": 5, "disagree": 0, "too_close_to_tell": 1}}, "PBE0-D3(BJ) against ωB97M-V": {"on_each_member's_sign": {"agree": 4, "disagree": 0}, "on_each_pair's_order": {"agree": 6, "disagree": 0}, "mean_difference": -0.03, "mean_absolute_difference_as_percent_of_the_mean_size": 0.9, "mean_absolute_difference_in_changes_between_members_as_percent_of_their_mean_size": 4.7}, "r²SCAN-D4 against ωB97M-V": {"on_each_member's_sign": {"agree": 4, "disagree": 0}, "on_each_pair's_order": {"agree": 6, "disagree": 0}, "mean_difference": 0.782, "mean_absolute_difference_as_percent_of_the_mean_size": 22.3, "mean_absolute_difference_in_changes_between_members_as_percent_of_their_mean_size": 9.1}, "B2GP-PLYP-D3(BJ) against ωB97M-V": {"on_each_member's_sign": {"agree": 4, "disagree": 0}, "on_each_pair's_order": {"agree": 5, "disagree": 0, "too_close_to_tell": 1}, "mean_difference": 1.19, "mean_absolute_difference_as_percent_of_the_mean_size": 34.0, "mean_absolute_difference_in_changes_between_members_as_percent_of_their_mean_size": 25.5}, "CCSD(T) against ωB97M-V": {"on_each_member's_sign": {"agree": 4, "disagree": 0}, "on_each_pair's_order": {"agree": 6, "disagree": 0}, "mean_difference": 0.77, "mean_absolute_difference_as_percent_of_the_mean_size": 22.0, "mean_absolute_difference_in_changes_between_members_as_percent_of_their_mean_size": 16.8}}}]}